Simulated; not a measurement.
{"formula": "MnSbO2(PO4)", "space_group": "Pbcn", "property": "band gap", "method": {"name": "HSE06, without phonons or spin–orbit coupling, but for the values that name the coupling", "program": "dft", "known_error": "In our tests on eight chalcogenides of divalent manganese, HSE06 missed the measured gap by 0.3 eV on average, and was about 1 eV too narrow in the one oxide."}, "notes": ["Whether the gap is direct is judged in the zone of the magnetic cell, which is twice as large as the crystal's primitive cell and folds its bands.", "Excitations within a partly filled d shell can absorb light far below this gap.", "That is with the moments along c, and is only an estimate, since a magnet's band edges may be other states in the two methods.", "The remaining notes are on the crystal's structure and ground state.", "r²SCAN+U can choose the wrong magnetic order, or give one to a crystal that really has none."], "structure": {"cell": {"a": 4.805, "b": 17.529, "c": 4.588}, "sites": [["Mn", "4c", 0, 0.0691, 0.25], ["Sb", "4c", 0, 0.7198, 0.25], ["P", "4c", 0, 0.4171, 0.25], ["O", "8d", 0.1487, 0.3686, 0.003], ["O", "8d", 0.1684, 0.2061, 0.0123], ["O", "8d", 0.2375, 0.4609, 0.3909]], "relaxed_in": "r²SCAN+U (U = 1.7 eV on Mn)", "starting_structure": "a calculated one from the Open Quantum Materials Database"}, "values": {"band_gap_eV": 3.18, "gap_type": "indirect", "least_direct_gap_eV": 3.24, "band_gap_with_spin_orbit_eV": 3.19, "sizes_of_the_largest_moments_within_atomic_spheres_μB": {"Mn": 4.29}}, "ground_state": {"method": "r²SCAN+U", "program": "dft", "energy_above_hull_meV_per_atom": 49, "band_gap_eV": 2.22, "band_gap_with_spin_orbit_eV": 2.23, "magnetic_order": "antiferromagnetic"}, "notes_on_the_results": {"notes": ["The gap with spin–orbit coupling is HSE06's, plus the 0.01 eV that the coupling adds to the gap in r²SCAN+U on this structure."]}, "run_times": {"this_property": ["HSE06 single point with band energies (72 atoms, 8 k-points, bands at 5 k-points, spin-polarised): 3.3 min on 32 vCPUs (Intel Xeon)."]}}